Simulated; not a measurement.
{"formula": "BaPbSi2O6", "space_group": "Cmcm", "property": "surface energy and band edges", "of": {"face": "(1 1 0)", "termination": "Pb, with 2 O at 0.19 Å beneath it as cut"}, "method": {"name": "r²SCAN on a slab, with HSE06 for the band edges that are marked so", "program": "dft", "known_error": "In our tests on ten faces, ionisation energies were on average 0.4 eV off in HSE06 and 0.8 in r²SCAN, and up to 1.1 and 1.7 too low (MgO), and seven faces' affinities 0.3 and 0.4 eV off on average, and up to 0.9 and 1.2; the surface energy is untested."}, "notes": ["The band edges are the crystal's own, and leave out the face's states in the gap.", "The cut breaks 10.0 Ba–O (2.85 to 3.13 Å) and 6.6 Pb–O (2.33 Å) bonds per nm², for the two new faces together.", "The slab is bare and stoichiometric. A learned potential (PET-OMat) chose its cut and starting positions, from which r²SCAN relaxed it, with its middle held. A reconstruction may have been missed.", "The remaining notes are on the crystal's structure and ground state.", "The gap in r²SCAN is typically 20 to 30% too narrow, by our tests.", "With spin–orbit coupling a gap in r²SCAN is usually too narrow, so it needn't be nearer the real one than the gap without."], "values": {"surface_energy_J_per_m2": 0.88, "ionisation_energy_eV": 6.0, "electron_affinity_eV": 1.58, "ionisation_energy_hse06_eV": 6.48, "electron_affinity_hse06_eV": 1.34, "gap_at_face_eV": 3.09, "filled_surface_states_above_valence_top_eV": 0.6, "empty_surface_states_below_conduction_bottom_eV": 0.72, "tensile_surface_stress_averaged_over_directions_N_per_m": -0.6, "outer_atoms_move_out_from_slab_middle_A": {"Pb": -0.47}}, "structure": {"cell": {"a": 5.527, "b": 15.481, "c": 7.326}, "sites": [["Ba", "4c", 0, 0.281, 0.25], ["Pb", "4c", 0, 0.5743, 0.25], ["Si", "8f", 0, 0.1043, 0.5298], ["O", "4a", 0, 0, 0], ["O", "4c", 0, 0.876, 0.25], ["O", "16h", 0.2422, 0.1476, 0.0504]], "relaxed_in": "r²SCAN", "starting_structure": "a measured one from the Crystallography Open Database", "slab": {"atoms": 60, "thickness_A": 15.6, "surface_cell": {"a": 7.33, "b": 8.22, "gamma": 90.0}}}, "ground_state": {"method": "r²SCAN", "program": "dft", "energy_above_hull_meV_per_atom": 0, "magnetic_order": "none"}, "notes_on_the_results": {"notes": ["The values leave out spin–orbit coupling, which takes the crystal's gap from 4.41 to 4.21 eV, and can move both band edges."]}, "run_times": {"this_property": ["The learned potential PET-OMat, first guess at the structure, which DFT may not use (20 atoms): 11 s on 4 vCPUs (AMD EPYC).", "The learned potential PET-OMat, screening and relaxations of candidate slabs, 3 runs (at most 128 atoms): from 7.4 min (1 face) to 22 min (13 faces) on 16 vCPUs (AMD EPYC), summing to 37 min.", "r²SCAN relaxation in a fixed cell, 6 runs (cell with vacuum): from 17 s (60 atoms, 9 k-points, 2 steps) to 72 s (100 atoms, 6 k-points, 8 steps) on 16 vCPUs (AMD EPYC), summing to 3.5 min.", "r²SCAN single point, 6 runs: from 13 s (20 atoms, 45 k-points) to 48 s (40 atoms, 12 k-points, cell with vacuum) on 4 vCPUs, summing to 2.5 min.", "r²SCAN single point, 6 runs (cell with vacuum): from 16 s (40 atoms, 9 k-points) to 41 s (100 atoms, 6 k-points) on 16 vCPUs (AMD EPYC), summing to 2.2 min.", "r²SCAN single point with band energies, 3 runs (cell with vacuum): from 33 s (60 atoms, 12 k-points, bands at 22 k-points) to 99 s (100 atoms, 6 k-points, bands at 14 k-points) on 16 vCPUs (AMD EPYC), summing to 3.1 min.", "r²SCAN single point with band energies (20 atoms, 36 k-points, bands at 1 k-point): 9 s on 4 vCPUs (Intel Xeon).", "HSE06 single point with band energies (20 atoms, 36 k-points, bands at 4 k-points): 26 s on 16 vCPUs (AMD EPYC).", "HSE06 single point, 3 runs (cell with vacuum): from 37 s (40 atoms, 6 k-points) to 83 s (60 atoms, 4 k-points) on 16 vCPUs (AMD EPYC), summing to 2.7 min.", "Together these used 13 vCPU-hours.", "These runs were for 3 cuts of its faces together."]}}